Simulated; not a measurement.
{"formula": "RbNaRhCl6", "space_group": "P312", "property": "magnetic ground state among collinear orders", "method": {"name": "r²SCAN+rVV10", "program": "dft", "known_error": "On insulators without a U in our tests, it told rightly whether a magnet has a net moment or is an antiferromagnet in 124 of 135, missed measured ordered moments by 0.4 μB on average, and gave an order to 9 of 22 that really have none. Its competing phases and elements may have used any of our builds. Put on one zero, their energies agreed within 0.13 meV per atom in nine of ten, but about one magnetic run in fifty ended in another state."}, "notes": ["The moments are spins alone, and a site's is that within a sphere whose radius is about 0.4 of its atom's shortest bond. That holds only a third to three quarters of a 4d or 5d ion's spin.", "Without a U, the gap in r²SCAN+rVV10 of a compound with moments on an open d shell can be several times too narrow."], "caution": "Some of these results are doubtful; see the notes after them.", "structure": {"cell": {"a": 6.709, "c": 6.842}, "sites": [["Rb", "1a", 0, 0, 0], ["Na", "1d", "1/3", "2/3", 0.5], ["Rh", "1f", "2/3", "1/3", 0.5], ["Cl", "6l", 0.3875, 0.0471, 0.6963]], "relaxed_in": "r²SCAN+rVV10", "starting_structure": "a calculated one from the Alexandria database"}, "values": {"magnetic_order": "antiferromagnetic", "kind_of_order_is_decided_in_this_method": false, "net_moment_μB_per_formula_unit": 0.0, "site_moments_μB": {"Rh": [0.59, -0.59], "Cl": [0.04, -0.04]}, "list_of_orders": [{"order": "the ground state's order (spins opposed in none of the Rh–Rh pairs at 6.71 Å and all at 6.84 Å)", "energy_meV_per_magnetic_atom": -1.9}, {"order": "spins opposed in 2/3 of the Rh–Rh pairs at 6.71 Å and all at 6.84 Å", "energy_meV_per_magnetic_atom": -1.7}, {"order": "parallel spins", "energy_meV_per_magnetic_atom": 0}, {"order": "spins opposed in 2/3 of the Rh–Rh pairs at 6.71 Å and none at 6.84 Å", "energy_meV_per_magnetic_atom": 0.8}]}, "ground_state": {"method": "r²SCAN+rVV10", "program": "dft", "energy_above_hull_meV_per_atom": 99}, "notes_on_the_results": {"notes": ["By their coarse meshes of k-points, the list's energies can be several meV off.", "The magnetic order is undecided, since the lowest states are too close to rank with confidence. One of them has a net moment of 1.0 μB per formula unit, and the values are for another. Spins are parallel out to 6.71 Å, and opposed in all of the Rh–Rh pairs at 6.84 Å and in all at 9.58 Å. The spins form alternating (001) layers, 6.8 Å apart. With its spins parallel, the net moment is 1.00 μB per formula unit, which counts the spin outside the spheres too.", "This is the lowest state found from seven collinear starts. The list's distances and energies, per Rh, are from rougher runs with fewer k-points, on the structure relaxed from parallel spins. With the full k-points, and relaxed only where that promised a gain, this state lies 2.0 meV per Rh below parallel spins. Relaxing this order promised next to no gain, so its structure is the one to which the parallel start relaxed. The list leaves out the state without moments, which lies at +119.", "The Rh ions lie on a symmetry axis and, by a rough count from the net moment, may have their d level partly filled. Uniform strains that split it led to no clearly lower state, but no run started from a Jahn–Teller distortion that alternates from ion to ion. So r²SCAN+rVV10 could have missed a gap that needs such a distortion, or an order of the orbitals or charges.", "The ground state leaves out spin–orbit coupling, which is strong on Rh, and can change or remove the moments, and with them the order and any gap."]}}